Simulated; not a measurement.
{"formula": "V2Cr2Al", "space_group": "C2/m", "property": "relaxed structure and formation energy", "method": {"name": "r²SCAN", "program": "dft", "known_error": "On magnetic metals in our tests, it missed measured formation enthalpies by 0.08 eV per atom and volumes by 2% on average. Its competing phases and elements may have used any of our builds. Put on one zero, their energies agreed within 0.13 meV per atom in nine of ten, but about one magnetic run in fifty ended in another state."}, "notes": ["A learned potential took the relaxation's first steps, and DFT finished it. No distortion of lower symmetry was looked for, except any that an order of spins or orbitals brings, so the crystal may be unstable against one.", "The hull is built from a list of measured and predicted phases of these elements, in the same method. Most of those were relaxed by a learned potential and then loosely by DFT, which in a few left the potential's cell as it was.", "In our tests the cohesive energies of 22 transition metals missed by 0.4 eV per atom on average, and a compound carries its elements' errors in proportion.", "The formation energy is relative to bcc V, antiferromagnetic bcc Cr and fcc Al.", "r²SCAN puts the magnetic metals Cr, Fe and Co too low in energy beside many of their compounds, so one that has been made can seem unstable, most of all where that element is among its competing phases. In our tests, the formation energies of CoSb, Co₂P, Zr₂Co, HfCo₂, FeGe, FeSi and Cr₃Si lay about 0.1 to 0.2 eV per atom above measured ones, but those of Pt's alloys with Cr or Fe (CrPt₃, FePt, FePt₃ and Fe₃Pt) lay about as far below.", "r²SCAN can give a metal moments that are too large, or that the real one lacks, and can choose the wrong order.", "r²SCAN's large moments on V made several metals' volumes over 5% too large in our tests."], "caution": "Some of these results are doubtful; see the notes after them.", "structure": {"cell": {"a": 12.575, "b": 4.226, "c": 2.604, "beta": 95.08}, "sites": [["V", "4i", 0.3952, 0, 0.5419], ["Cr", "4i", 0.2032, 0, 0.8054], ["Al", "2a", 0, 0, 0]], "relaxed_in": "r²SCAN", "before_relaxation": {"source": "a calculated one from the Alexandria database", "space_group": "C2/m", "cell": {"a": 12.406, "b": 4.124, "c": 2.545, "beta": 95.81}, "sites": [["V", "4i", 0.3915, 0, 0.5567], ["Cr", "4i", 0.203, 0, 0.8029], ["Al", "2a", 0, 0, 0]]}}, "values": {"formation_energy_eV_per_atom": -0.075, "energy_above_hull_meV_per_atom": 111, "cohesive_energy_eV_per_atom": 4.06, "band_gap_eV": 0.0, "states_at_fermi_level_per_eV_per_atom": 0.09, "unenhanced_sommerfeld_coefficient_mJ_per_K2_per_mol_of_atoms": 0.22, "density_g_per_cm3": 5.61, "volume_Å3_per_atom": 13.78, "magnetic_order": "antiferromagnetic", "kind_of_order_is_decided_in_this_method": true, "net_moment_μB_per_formula_unit": 0.0, "dimensions_of_bonding": 3, "is_polar": false, "nearest_neighbours_Å": {"V–Cr": 2.57, "Al–Al": 2.6}, "neighbours": {"V": "6 Cr (3 at 2.57, 1 at 2.95 and 2 at 3.04 Å), 3 V (2 at 2.60 and 1 at 2.66 Å) and 4 Al (2 at 2.71 and 2 at 2.92 Å)", "Cr": "6 V (3 at 2.57, 1 at 2.95 and 2 at 3.04 Å), 6 Cr (2 at 2.58, 2 at 2.60 and 2 at 2.95 Å) and 1 Al at 2.65 Å", "Al": "2 Al at 2.60 Å, 2 Cr at 2.65 Å and 8 V (4 at 2.71 and 4 at 2.92 Å)"}, "lowest_mixture_of_other_formulas": [{"formula": "V3Al", "space_group": "Fm-3m", "share_of_atoms": 0.533, "formation_energy_eV_per_atom": -0.278, "structure_is_from": "our own calculations"}, {"formula": "Cr4Al", "space_group": "I4/m", "share_of_atoms": 0.333, "formation_energy_eV_per_atom": -0.113, "structure_is_from": "Alexandria"}, {"formula": "Cr", "share_of_atoms": 0.133}], "energy_above_that_mixture_meV_per_atom": 111}, "notes_on_the_results": {"notes": ["The states at the Fermi level are averaged over about 0.1 eV. Its bands overlap so little that this average may be what gives it most of them, so they and the Sommerfeld coefficient are only rough.", "Another structure of this formula, one from Alexandria in space group R-3m, lies 30 meV per atom below the crystal. That structure has a formation energy of −0.104 eV per atom and 13.5 Å³ per atom, and is listed with 5 atoms in its primitive cell. On its own mesh of k-points, that structure's gap is zero in r²SCAN.", "It has no gap, as the valence and conduction bands overlap, by at least 0.08 eV."]}, "run_times": {"relaxation_and_ground_state": ["The learned potential PET-OMat, first guess at the structure, which DFT may not use (5 atoms): 10 s on 4 vCPUs (AMD EPYC).", "r²SCAN single point, 14 runs (5 atoms): from 9 s (540 k-points, light settings) to 29 s (528 k-points, spin-polarised, light settings) on 4 vCPUs (Intel Xeon), summing to 3.9 min.", "r²SCAN single point, 19 runs (10 atoms, spin-polarised): from 6 s (264 k-points, light settings) to 29 s (288 k-points, light settings) on 16 vCPUs, summing to 3.8 min.", "r²SCAN relaxation, 8 runs: from 7 s (5 atoms, 540 k-points, 7 steps) to 53 s (10 atoms, 288 k-points, spin-polarised, 12 steps) on 16 vCPUs (Intel Xeon), summing to 3.0 min.", "r²SCAN single point, 2 runs (5 atoms, spin-polarised, light settings): 49 s (448 k-points) and 59 s (486 k-points) on 4 vCPUs (Intel Xeon).", "r²SCAN single point with band energies, 3 runs (10 atoms, 768 k-points, spin-polarised): from 19 s (bands at 20 k-points) to 27 s (bands at 418 k-points) on 16 vCPUs (Intel Xeon), summing to 67 s.", "Together these used 2.5 vCPU-hours."]}}